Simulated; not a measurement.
{"formula": "ScNiBi", "space_group": "F-43m", "property": "point defect", "of": {"defect": "Sc vacancy"}, "method": {"name": "HSE06 supercell at one k-point, with the atoms held where r²SCAN left them after a search in PBEsol, and corrected for its size", "program": "VASP 6.6.1, with our DFT code for the band gap and the permittivities, and pydefect 0.10.1 for the correction", "known_error": "This sort of defect wasn't checked systematically, but donors' levels deeper than 0.1 eV were 0.3 eV from measured ones on average, and anion vacancies' 0.5 eV."}, "notes": ["This method can miss carriers that trap themselves on low-spin Co in its oxides, so it may miss one on Ni here, and a shallow level may in truth be deep.", "A shallow level's depth isn't the hybrid's own, since the model takes its mass and permittivity from the study in r²SCAN.", "The remaining notes are on the crystal's structure and ground state.", "Without spin–orbit coupling, the gap in r²SCAN of a compound of Pb, Bi or Po can be far wider than the real one, as it is in PbTe and Bi₂Te₃."], "structure": {"cell": {"a": 6.21}, "sites": [["Sc", "4a", 0, 0, 0], ["Ni", "4c", 0.25, 0.25, 0.25], ["Bi", "4b", 0.5, 0.5, 0.5]], "relaxed_in": "r²SCAN", "starting_structure": "a calculated one from the Materials Project"}, "values": {"host_band_gap_eV": 0.26, "stable_charges": [0, -1, -2, -3], "transition_levels": [{"charges": "0/-1", "above_valence_band_eV": 0.01, "below_conduction_band_eV": 0.25, "kind": "shallow acceptor"}, {"charges": "-1/-2", "above_valence_band_eV": 0.06, "below_conduction_band_eV": 0.21, "kind": "shallow acceptor"}, {"charges": "-2/-3", "above_valence_band_eV": 0.13, "below_conduction_band_eV": 0.13, "kind": "shallow acceptor"}]}, "ground_state": {"method": "r²SCAN", "program": "our DFT code", "energy_above_hull_meV_per_atom": 0, "magnetic_order": "none"}, "notes_on_the_results": {"notes": ["Charges from +3 to −3 were calculated, in a supercell of 48 atoms whose images lie 10.8 Å apart. There, at one mean-value k-point, away from Γ, VASP relaxed 18 defect structures with PBEsol, and then, with r²SCAN, the best at each charge that the defect held. A relaxation stops, often at its first step in the second functional, once it is predicted to gain under 4 meV more in the first or 8 meV in the second, and that gain is counted. One that runs out of steps may have up to 50 meV left. The size correction (after Kumagai and Oba) uses a static permittivity of 24.", "VASP then ran HSE06 on three of the defect's structures and on the perfect cell, with the atoms held. Those are the states that were stable in r²SCAN or might become so, and the hybrid hasn't tested any other charge. The valence-band top is the perfect cell's highest level, moved by r²SCAN's step from its k-point to the true top, and the gap of 0.3 eV is HSE06's by our DFT code. These values leave out spin–orbit coupling, which narrows the ground state's gap by 0.05 eV.", "As the Fermi level rises through the gap, the defect's charge goes from 0 to −1, then −2, then −3. (0/−1) is shallow: no deeper state of its hole was found, and a hydrogen-like model with a calculated band mass of 0.57 free-electron masses binds it by roughly 0.014 eV. (−1/−2) is shallow: no deeper state of its hole was found, and a hydrogen-like model with a calculated band mass of 0.57 free-electron masses binds it by roughly 0.056 eV. (−2/−3) is shallow: no deeper state of its hole was found, and a hydrogen-like model with a calculated band mass of 0.57 free-electron masses binds it by roughly 0.13 eV. No positive state was found to be stable in the gap.", "Counting from the valence-band top, the study from r²SCAN's energies, in the same gap, has (0/−1) shallow, about 0.014 eV from the valence-band top by a hydrogen-like model; (−1/−2) shallow, about 0.056 eV from the valence-band top by a hydrogen-like model; (−2/−3) shallow, about 0.13 eV from the valence-band top by a hydrogen-like model.", "At a charge of −3, its 4 nearest Ni (at first 2.69 Å away) move about 0.15 Å outwards, and its 6 nearest Bi (at first 3.10 Å away) move about 0.1 Å inwards."]}, "run_times": {"this_property": ["Our DFT code, r²SCAN single point (3 atoms, 6×6×6 k-mesh): 5 s on 4 vCPUs (AMD EPYC).", "Our DFT code, HSE06 single point with band energies (3 atoms, 6×6×6 k-mesh, bands at 1 k-point): 13 s on 16 vCPUs (AMD EPYC).", "Our DFT code, r²SCAN single point with band energies (3 atoms, 7×7×7 k-mesh, bands at 4 k-points): 6 s on 4 vCPUs (AMD EPYC).", "Our DFT code, r²SCAN DFPT Γ-point phonons, permittivity and Born charges with their ground state (3 atoms, 7×7×7 k-mesh, further k-points of its own for the field's response): 20 s on 4 vCPUs (AMD EPYC).", "pydefect, finite-size charge corrections, 26 runs: 2 to 3 s each on 4 vCPUs (AMD EPYC), summing to 55 s.", "Its runs, timed or not, include those on the perfect crystal, and the semilocal search for the defect's structures."]}}